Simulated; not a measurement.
{"formula": "KTi2H2F11", "space_group": "P-1", "property": "surface energy and band edges", "of": {"face": "(0 0 1)", "termination": "F, with K at 0.22 Å beneath it as cut"}, "method": {"name": "r²SCAN on a slab, with HSE06 for the band edges that are marked so", "program": "dft", "known_error": "In our tests on ten faces, ionisation energies were on average 0.4 eV off in HSE06 and 0.8 in r²SCAN, and up to 1.1 and 1.7 too low (MgO), and seven faces' affinities 0.3 and 0.4 eV off on average, and up to 0.9 and 1.2; the surface energy is untested."}, "notes": ["The slab is bare and stoichiometric. A learned potential (PET-OMat) chose its cut and starting positions, from which r²SCAN relaxed it, with its middle held. A reconstruction may have been missed.", "The remaining notes are on the crystal's structure and ground state.", "The gap of a halide in r²SCAN is typically 25 to 35% too narrow, by our tests."], "caution": "Some of these results are doubtful; see the notes after them.", "values": {"surface_energy_J_per_m2": 0.11, "ionisation_energy_eV": 9.91, "electron_affinity_eV": 4.73, "ionisation_energy_hse06_eV": 11.07, "electron_affinity_hse06_eV": 4.24, "gap_at_face_eV": 5.18, "tensile_surface_stress_averaged_over_directions_N_per_m": 0.1, "outer_atoms_move_out_from_slab_middle_A": {"F": -0.16}}, "structure": {"cell": {"a": 10.143, "b": 10.292, "c": 10.597, "alpha": 79.69, "beta": 65.08, "gamma": 61.03}, "sites": [["K", "2i", 0.1777, 0.086, 0.453], ["K", "2i", 0.2615, 0.1598, 0.793], ["Ti", "2i", 0.1945, 0.5932, 0.8903], ["Ti", "2i", 0.1979, 0.8519, 0.1215], ["Ti", "2i", 0.3485, 0.2508, 0.1156], ["Ti", "2i", 0.3581, 0.5034, 0.3431], ["H", "2i", 0.138, 0.3984, 0.5597], ["H", "2i", 0.126, 0.8171, 0.6441], ["H", "2i", 0.4302, 0.8507, 0.6018], ["H", "2i", 0.4416, 0.7366, 0.3833], ["F", "2i", -0.0095, 0.8955, 0.2321], ["F", "2i", 0.017, 0.3461, 0.0076], ["F", "2i", 0.1018, 0.8627, 0.5649], ["F", "2i", 0.1415, 0.306, 0.5963], ["F", "2i", 0.1489, 0.2844, 0.2394], ["F", "2i", 0.1584, 0.5351, 0.4763], ["F", "2i", 0.1638, 0.9837, 0.991], ["F", "2i", 0.1705, 0.7471, 0.7723], ["F", "2i", 0.1999, 0.7065, 0.0192], ["F", "2i", 0.2223, 0.9563, 0.2193], ["F", "2i", 0.2266, 0.4657, 0.7745], ["F", "2i", 0.2556, 0.4298, 0.0142], ["F", "2i", 0.2623, 0.6793, 0.2487], ["F", "2i", 0.3345, 0.4027, 0.2228], ["F", "2i", 0.3663, 0.1397, 0.9939], ["F", "2i", 0.3622, 0.9548, 0.6086], ["F", "2i", 0.3965, 0.6056, 0.4343], ["F", "2i", 0.4344, 0.5312, 0.8083], ["F", "2i", 0.4371, 0.7554, 0.0093], ["F", "2i", 0.4486, 0.109, 0.2164], ["F", "2i", 0.4604, 0.3233, 0.4109], ["F", "2i", 0.4599, 0.821, 0.3512]], "relaxed_in": "r²SCAN", "starting_structure": "a calculated one from the Materials Project", "slab": {"atoms": 192, "thickness_A": 28.8, "surface_cell": {"a": 10.14, "b": 10.29, "gamma": 61.0}}}, "ground_state": {"method": "r²SCAN", "program": "dft", "energy_above_hull_meV_per_atom": 0, "magnetic_order": "none"}, "notes_on_the_results": {"notes": ["Relaxing moves F atoms by up to 2.8 Å, so the values are of a face that has rearranged, and may no longer end as it was cut.", "The face is weakly bound and r²SCAN lacks long-range dispersion forces, so its surface energy may be too low.", "The cut breaks 8.8 K–F (2.69 to 3.03 Å) bonds per nm², besides 2.2 H–F (1.58 Å) contacts, for the two new faces together."]}, "run_times": {"this_property": ["The learned potential PET-OMat, first guess at the structure, which DFT may not use (64 atoms): 24 s on 4 vCPUs (AMD EPYC).", "The learned potential PET-OMat, screening and relaxations of candidate slabs, 4 runs: from 5.1 min (at most 128 atoms, 1 face) to 20 min (at most 200 atoms, 6 faces) on 16 vCPUs (AMD EPYC), summing to 49 min.", "r²SCAN relaxation in a fixed cell, 6 runs (4 k-points, cell with vacuum): from 1.9 min (192 atoms, 5 steps) to 6.5 min (192 atoms, 13 steps) on 16 vCPUs (Intel Xeon), summing to 19 min.", "r²SCAN single point, 12 runs: from 16 s (64 atoms, 12 k-points) to 1.9 min (192 atoms, 4 k-points, cell with vacuum) on 16 vCPUs (Intel Xeon), summing to 13 min.", "r²SCAN single point with band energies, 4 runs: from 11 s (64 atoms, 8 k-points, bands at 1 k-point) to 5.8 min (192 atoms, 4 k-points, bands at 14 k-points, cell with vacuum) on 16 vCPUs (Intel Xeon), summing to 12 min.", "HSE06 single point (64 atoms, 8 k-points): 43 s on 32 vCPUs (Intel Xeon).", "HSE06 single point, 3 runs (128 atoms, 4 k-points, cell with vacuum): 4.8 to 6.4 min each on 16 vCPUs (Intel Xeon), summing to 17 min.", "Together these used 30 vCPU-hours.", "These runs were for 3 cuts of its faces together."]}}